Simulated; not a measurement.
{"formula": "SrMn2AsN2", "space_group": "P-1", "property": "relaxed structure and formation energy", "method": {"name": "r²SCAN", "program": "dft", "known_error": "On compounds other than oxides and halides in our tests, it missed measured formation enthalpies by 0.06 eV per atom and volumes by 1.6% on average. Its competing phases and elements may have used any of our builds. Put on one zero, their energies agreed within 0.13 meV per atom in nine of ten, but about one magnetic run in fifty ended in another state."}, "notes": ["The hull is built from a list of measured and predicted phases of these elements, in the same method. Most of those were relaxed by a learned potential and then loosely by DFT, which in a few left the potential's cell as it was.", "In our tests the cohesive energies of 22 transition metals missed by 0.4 eV per atom on average, and a compound carries its elements' errors in proportion.", "A label such as Mn1 counts that element's sites, in the structure's order.", "Our list of phases has no other structure of this formula, so none was compared.", "r²SCAN can choose the wrong magnetic order, or give one to a crystal that really has none."], "caution": "Some of these results are doubtful; see the notes after them.", "values": {"formation_energy_eV_per_atom": -0.613, "energy_above_hull_meV_per_atom": 209, "cohesive_energy_eV_per_atom": 4.06, "band_gap_eV": 0.14, "gap_is_direct": false, "least_direct_gap_eV": 0.2, "density_g_per_cm3": 4.22, "volume_Å3_per_atom": 19.72, "magnetic_order": "antiferromagnetic", "kind_of_order_is_decided_in_this_method": true, "net_moment_μB_per_formula_unit": 0.0, "dimensions_of_bonding": 3, "is_polar": false, "nearest_neighbours_Å": {"Mn–N": 1.77, "Mn–As": 2.48, "Sr–N": 2.55}, "neighbours": {"Sr": "4 N at 2.55 to 2.69 Å, 1 Mn at 3.17 Å and 2 As at 3.33 and 3.41 Å", "Mn1": "2 N at 1.81 Å (120° apart), 2 As at 2.51 and 2.54 Å and 3 Mn (1 at 2.72, 1 at 2.74 and 1 at 2.89 Å) [MnN₂As₂ tetrahedron, angles 95 to 124°]", "Mn2": "2 N at 1.77 and 1.78 Å (111° apart), 2 As at 2.48 and 2.50 Å and 3 Mn (2 at 2.72 and 1 at 2.74 Å) [MnN₂As₂, with angles of 96 to 127°]", "As": "4 Mn at 2.48 to 2.54 Å and 2 Sr at 3.33 and 3.41 Å", "N1": "2 Mn at 1.78 and 1.81 Å (99° apart) and 2 Sr at 2.55 and 2.69 Å", "N2": "2 Mn at 1.77 and 1.81 Å (100° apart) and 2 Sr at 2.59 and 2.64 Å"}, "shortest_distances_of_other_pairs_Å": {"Sr–Sr": 3.97}, "lowest_mixture_of_other_formulas": [{"formula": "MnN", "space_group": "Fm-3m", "share_of_atoms": 0.667, "formation_energy_eV_per_atom": -0.587, "structure_is_from": "the Materials Project"}, {"formula": "SrAs", "space_group": "P-62m", "share_of_atoms": 0.333, "formation_energy_eV_per_atom": -1.291, "structure_is_from": "the Materials Project"}], "energy_above_that_mixture_meV_per_atom": 209}, "structure": {"cell": {"a": 5.453, "b": 6.851, "c": 7.036, "alpha": 98.45, "beta": 98.59, "gamma": 111.13}, "sites": [["Sr", "2i", 0.2008, 0.215, 0.359], ["Mn", "2i", 0.1031, 0.6429, 0.1924], ["Mn", "2i", 0.3985, 0.3578, 0.8232], ["As", "2i", 0.3162, 0.6949, 0.8963], ["N", "2i", 0.0584, 0.1902, 0.7069], ["N", "2i", 0.3876, 0.6248, 0.3458]], "relaxed_in": "r²SCAN", "before_relaxation": {"source": "a calculated one from the Alexandria database", "space_group": "P2_1/m", "cell": {"a": 6.16, "b": 4.913, "c": 7.198, "beta": 110.56}, "sites": [["Sr", "2e", 0.1823, 0.25, 0.3517], ["Mn", "4f", 0.3716, 0.5001, 0.813], ["As", "2e", 0.728, 0.25, 0.9397], ["N", "2e", 0.1571, 0.25, 0.7089], ["N", "2e", 0.6026, 0.25, 0.3546]]}}, "notes_on_the_results": {"notes": ["A learned potential took the first steps in at least one of the crystal's relaxations, and DFT finished the one that gave this structure. No distortion of lower symmetry was looked for, except any that an order of spins or orbitals brings, so the crystal may be unstable against one.", "The crystal's relaxation began in space group P2_1/m with 12 atoms in the primitive cell, and didn't keep that symmetry.", "Through its 2 As and 4 N, Sr shares edges with 2 Sr and 3 Mn, and corners with 2 Sr (Sr–As–Sr 108°) and 10 Mn. Through its 2 As and 2 N, Mn1 shares edges with 1 Sr and 3 Mn, and corners with 6 Sr and 2 Mn (Mn–As–Mn 101 to 104°). Through its 2 As and 2 N, Mn2 shares edges with 2 Sr and 3 Mn, and corners with 4 Sr and 2 Mn (Mn–As–Mn 101 to 104°).", "The formation energy is relative to fcc Sr (ferromagnetic in r²SCAN, unlike the real metal; the moments lower that metal by about 8 meV per Sr atom), antiferromagnetic δ-Mn (lower in r²SCAN than its usual form), black As (not its usual form) and N₂ molecules.", "The band gap is indirect, from the zone-boundary point k = (0.5, −0.5, 0) to a point near k = (0.44, 0.15, −0.16). The least direct gap lies at the zone-boundary point k = (0.5, −0.5, 0). Here k is in the reciprocal axes of the conventional cell.", "Calculated moments can open a gap as narrow as this crystal's in one that is really a metal, as r²SCAN's do in TaSe₂, though a real gap may also be wider."]}, "run_times": {"relaxation_and_ground_state": ["The learned potential PET-OMat, first guess at the structure, which DFT may not use (12 atoms): 11 s on 4 vCPUs (AMD EPYC).", "r²SCAN single point, 3 runs (12 atoms): from 14 s (216 k-points, light settings) to 26 s (48 k-points, spin-polarised) on 4 vCPUs (AMD EPYC), summing to 55 s.", "r²SCAN single point, 49 runs (spin-polarised): from 11 s (12 atoms, 240 k-points, light settings) to 78 s (24 atoms, 216 k-points) on 16 vCPUs, summing to 18 min.", "r²SCAN relaxation, 18 runs (spin-polarised): from 23 s (12 atoms, 200 k-points, 6 steps) to 1.8 min (24 atoms, 96 k-points, 8 steps) on 16 vCPUs, summing to 17 min.", "r²SCAN single point, 4 runs (spin-polarised, light settings): from 3.0 min (12 atoms, 216 k-points) to 7.8 min (24 atoms, 120 k-points) on 16 vCPUs (AMD EPYC), summing to 23 min.", "r²SCAN single point (12 atoms, 192 k-points, spin-polarised, light settings): 12 min on 4 vCPUs (Intel Xeon).", "r²SCAN single point, 25 runs (spin-polarised): from 23 s (12 atoms, 48 k-points) to 5.0 min (12 atoms, 420 k-points) on 4 vCPUs (Intel Xeon), summing to 43 min.", "r²SCAN single point (24 atoms, 210 k-points, spin-polarised): 86 s on 16 vCPUs (Intel Xeon).", "r²SCAN relaxation, 3 runs (12 atoms, spin-polarised): from 41 s (175 k-points, 3 steps) to 3.7 min (180 k-points, 12 steps) on 16 vCPUs (Intel Xeon), summing to 6.5 min.", "r²SCAN relaxation, 5 runs (12 atoms, spin-polarised): from 60 s (80 k-points, 3 steps) to 6.6 min (168 k-points, 16 steps) on 4 vCPUs (Intel Xeon), summing to 14 min.", "r²SCAN single point with band energies (12 atoms, 420 k-points, bands at 305 k-points, spin-polarised): 4.5 min on 16 vCPUs (Intel Xeon).", "r²SCAN single point with band energies, 2 runs (12 atoms, 420 k-points, spin-polarised): 4.8 min (bands at 68 k-points) and 4.8 min (bands at 15 k-points) on 4 vCPUs (Intel Xeon).", "Together these used 24 vCPU-hours."]}}